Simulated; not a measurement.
{"series": "Core levels after a step on Si(100)-(2×1), with one H on each dimer atom: ZrL₄ binds at Si–H and loses L as HL", "what_changes": "the ligand L", "about": "These values are gathered from the members' own records, and the series may have further members that aren't given here. A pair of members is compared in the methods that have both. The methods disagree on it if two put it in opposite orders, each by more than any stated margin, and it's otherwise too close to tell if one is within that margin. Signs are counted likewise. A percentage is null where the mean size is within the margin. Agreement between methods doesn't show that they're right.", "quantities": [{"quantity": "Zr 3d5/2 binding energy from the clean face's vacuum level, in eV", "methods_and_checks": ["Plane-wave PAW DFT in VASP 6.6.1, as the difference of total energies with and without a core hole, corrected on a surface for the hole's periodic images. Each functional takes the same structure, which r²SCAN+rVV10 in our DFT code relaxed, mostly from a learned potential's proposal. Each element's binding energies are tied to one measured line, so the functionals' agreement on their size shows little, and it's their changes between members that test them. The runs have a frozen core, and on our test molecules r²SCAN's 2p shifts of Al, Si, P and S were on average 6 to 7% larger than all-electron PySCF's, by up to 0.6 eV, and some metals' were off by as large a share or more. A small shift whose initial- and final-state parts nearly cancel can be off by a larger one. A member with unlike atoms of an element gives the sort that its note names. Unless the quantity names an element, that atom can be of another element from one member to the next, as the one that binds comes first. Outside metals each face has its own zero, its vacuum level, so a change of binding energy between faces includes that of their potentials, and spectra wouldn't show it as it stands. Members can differ in their site and coverage, and their own records have the known errors."], "members": [{"member": "Cl", "note": "3d5/2 of Zr in Cl3Zr, bonded to 3 Cl, and to Si of the surface; its own record has a doubt; its sort is unchecked against measurements. Its energy was slow to settle, probably as electrons drifted into a level that the hole pulls down, so every functional's value may include some or all of that transfer.", "r²SCAN": 186.32, "HSE06": 186.32, "PBEsol": 185.98}, {"member": "NMe₂", "note": "3d5/2 of Zr in C6H18N3Zr, bonded to 3 N, and to Si of the surface; its sort is unchecked against measurements", "r²SCAN": 185.1, "HSE06": 185.04, "PBEsol": 184.84}], "agreement": {"margin": 0.1, "all methods": {"on_each_member's_sign": {"agree": 2, "disagree": 0}, "on_each_pair's_order": {"agree": 1, "disagree": 0}}, "HSE06 against r²SCAN": {"on_each_member's_sign": {"agree": 2, "disagree": 0}, "on_each_pair's_order": {"agree": 1, "disagree": 0}, "mean_difference": -0.03, "mean_absolute_difference_as_percent_of_the_mean_size": 0.0, "mean_absolute_difference_in_changes_between_members_as_percent_of_their_mean_size": 4.9}, "PBEsol against r²SCAN": {"on_each_member's_sign": {"agree": 2, "disagree": 0}, "on_each_pair's_order": {"agree": 1, "disagree": 0}, "mean_difference": -0.3, "mean_absolute_difference_as_percent_of_the_mean_size": 0.2, "mean_absolute_difference_in_changes_between_members_as_percent_of_their_mean_size": 6.6}}}, {"quantity": "shift from the substrate's own line, of a surface atom that the species has changed, in eV", "methods_and_checks": ["Plane-wave PAW DFT in VASP 6.6.1, as the difference of total energies with and without a core hole, corrected on a surface for the hole's periodic images. Each functional takes the same structure, which r²SCAN+rVV10 in our DFT code relaxed, mostly from a learned potential's proposal. Each element's binding energies are tied to one measured line, so the functionals' agreement on their size shows little, and it's their changes between members that test them. The runs have a frozen core, and on our test molecules r²SCAN's 2p shifts of Al, Si, P and S were on average 6 to 7% larger than all-electron PySCF's, by up to 0.6 eV, and some metals' were off by as large a share or more. A small shift whose initial- and final-state parts nearly cancel can be off by a larger one. A member with unlike atoms of an element gives the sort that its note names. Unless the quantity names an element, that atom can be of another element from one member to the next, as the one that binds comes first. Outside metals each face has its own zero, its vacuum level, so a change of binding energy between faces includes that of their potentials, and spectra wouldn't show it as it stands. Members can differ in their site and coverage, and their own records have the known errors."], "members": [{"member": "Cl", "note": "2p3/2 of surface Si bonded to 3 Si, and to Zr of the species; its sort is unchecked against measurements", "r²SCAN": -0.22, "HSE06": -0.19, "PBEsol": -0.2}, {"member": "NMe₂", "note": "2p3/2 of surface Si bonded to 3 Si, and to Zr of the species; its sort is unchecked against measurements", "r²SCAN": -0.4, "HSE06": -0.36, "PBEsol": -0.34}], "agreement": {"margin": 0.1, "all methods": {"on_each_member's_sign": {"agree": 2, "disagree": 0}, "on_each_pair's_order": {"agree": 1, "disagree": 0}}, "HSE06 against r²SCAN": {"on_each_member's_sign": {"agree": 2, "disagree": 0}, "on_each_pair's_order": {"agree": 1, "disagree": 0}, "mean_difference": 0.035, "mean_absolute_difference_as_percent_of_the_mean_size": 11.3, "mean_absolute_difference_in_changes_between_members_as_percent_of_their_mean_size": 5.6}, "PBEsol against r²SCAN": {"on_each_member's_sign": {"agree": 2, "disagree": 0}, "on_each_pair's_order": {"agree": 1, "disagree": 0}, "mean_difference": 0.04, "mean_absolute_difference_as_percent_of_the_mean_size": 12.9, "mean_absolute_difference_in_changes_between_members_as_percent_of_their_mean_size": 22.2}}}]}